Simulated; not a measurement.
{"formula": "CaF2", "space_group": "Fm-3m", "property": "the elastic constants, and the bulk, shear and Young's moduli", "method": {"name": "small strains, starting from the crystal as relaxed in r²SCAN", "program": "VASP 6.6.1", "run_in": "r²SCAN", "as_run": ["VASP strained the relaxed crystal, in r²SCAN."], "in_general": "The cell is strained slightly along each independent direction, its atoms are relaxed, and the elastic constants are read from the stresses, in the ground state's own method and magnetic order. The moduli are Hill's means for a dense polycrystal at 0 K. They say how a perfect crystal gives at first, and nothing of when it yields or breaks. Our DFT code, VASP or ABINIT gives the forces and stresses, and our own scripts fit the constants to them. Outside our DFT code they also relax the atoms, and they correct VASP's stress for its cutoff."}, "notes": ["VASP strained the relaxed crystal, in r²SCAN."], "structure": {"cell": {"a": 5.435}, "sites": [["Ca", "4a", 0, 0, 0], ["F", "8c", 0.25, 0.25, 0.25]], "relaxed_in": "r²SCAN", "starting_structure": "a measured one from the Crystallography Open Database"}, "values": {"bulk_modulus_in_GPa": 90, "shear_modulus_in_GPa": 45, "Young's_modulus_in_GPa": 115}, "notes_on_the_results": {"notes": ["Elastic constants in GPa (atoms relaxed under strains of about 1%): C₁₁ = 172, C₁₂ = 48.4, C₄₄ = 35.6.", "A polycrystal, by Hill's mean: bulk modulus 89.8 GPa, shear modulus 44.5 GPa, Young's modulus 115 GPa, Poisson's ratio 0.29."]}, "run_times": {"this_calculation": ["The learned potential PET-OMat, finite-difference Hessian to precondition DFT's relaxation, 2 runs (3 atoms): 9 s each on 4 vCPUs (AMD EPYC).", "VASP, r²SCAN relaxation in a fixed cell for the elastic constants, 2 runs (3 atoms, 432 k-points, 2 steps): 38 to 40 s each on 4 vCPUs (AMD EPYC).", "Together these used 6.4 vCPU-minutes."]}}